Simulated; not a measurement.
{"formula": "In2NbBr4Cl2", "space_group": "C2/m", "property": "band gap", "method": {"name": "HSE06, without phonons or spin–orbit coupling", "program": "dft", "known_error": "In our one test on a magnet of a 4d or 5d metal HSE06's gap was about 2 eV wider than the measured one, and in 44 magnetic insulators of 3d metals it missed by 0.7 eV on average."}, "notes": ["Whether the gap is direct is judged in the zone of the magnetic cell, which is twice as large as the crystal's primitive cell and folds its bands.", "HSE06 with spin–orbit coupling isn't set up here for magnets.", "Spin–orbit coupling, which is left out, may change this gap.", "An atomic sphere holds only a third to three quarters of a 4d or 5d ion's spin.", "The remaining notes are on the crystal's structure and ground state.", "r²SCAN+rVV10 can choose the wrong magnetic order, or give one to a crystal that really has none."], "caution": "The crystal's structure or ground state is in some doubt; see the notes after the results.", "values": {"band_gap_eV": 1.23, "gap_type": "indirect", "least_direct_gap_eV": 1.48, "band_gap_with_spin_orbit_eV": null, "sizes_of_the_largest_moments_within_atomic_spheres_μB": {"Nb": 0.61}}, "structure": {"cell": {"a": 11.906, "b": 7.439, "c": 7.601, "beta": 128.9}, "sites": [["In", "4i", 0.248, 0, 0.7481], ["Nb", "2a", 0, 0, 0], ["Br", "8j", 0.0359, 0.2458, 0.7953], ["Cl", "4i", 0.2499, 0, 0.3031]], "relaxed_in": "r²SCAN+rVV10", "starting_structure": "a calculated one from the Alexandria database"}, "ground_state": {"method": "r²SCAN+rVV10", "program": "dft", "energy_above_hull_meV_per_atom": 60, "band_gap_eV": 0.33, "magnetic_order": "antiferromagnetic"}, "notes_on_the_results": {"notes": ["The remaining notes are on the crystal's structure and ground state.", "The crystal's strongest bonds, judged by their lengths, formed layers before its relaxation, and now form a three-dimensional network."]}, "run_times": {"this_property": ["HSE06 single point with band energies (18 atoms, 18 k-points, bands at 7 k-points, spin-polarised): 68 s on 32 vCPUs (Intel Xeon)."]}}